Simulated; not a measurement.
{"series": "TiBr4* + Si* → TiBr3* + SiBr*, on the clean faces of conductors", "what_changes": "the face", "about": "These values are gathered from the members' own records, and the series may have further members that aren't given here. A pair of members is compared in the methods that have both. The methods disagree on it if two put it in opposite orders, each by more than any stated margin, and it's otherwise too close to tell if one is within that margin. Signs are counted likewise. A percentage is null where the mean size is within the margin. Agreement between methods doesn't show that they're right.", "quantities": [{"quantity": "the reaction's energy, in eV", "methods_and_checks": ["Plane-wave PAW DFT. rev-vdW-DF2 made the structures and vibrations, from starts that learned potentials proposed, and r²SCAN+rVV10, optB88-vdW and RPBE are single points on those structures. optB88-vdW is close kin to rev-vdW-DF2, so their agreement shows little, and RPBE has no dispersion, so it binds large fragments too weakly. A star marks what is adsorbed. Each fragment is alone in its cell on a clean face, where a film that grows is crowded and rough. Energies are electronic, with no zero-point energy unless they say so. Against 9 binding energies of H, O and small molecules on Ru, Rh and Ir, derived from measurements, the mean absolute error was 0.33 eV (29% of the mean size) in rev-vdW-DF2, 0.49 (43%) in r²SCAN+rVV10, 0.33 (29%) in optB88-vdW and 0.29 (25%) in RPBE. In rev-vdW-DF2, all of them were too strong. RPBE's error is mostly that of NH₃ and two alkanes, which it binds too weakly or not at all. In rev-vdW-DF2, 7 differences between them of over 0.2 eV (0.61 on average) were 25% off, and 100% had the right sign. So rev-vdW-DF2 missed our pass mark (0.2 eV and 25%, with differences under 50% off and 85% right in sign). Trends between faces are barely tested. No measured case had a halogen, a precursor or a large ligand, or was on Mo or a compound. In all 26 whole reactions that were checked against tabulated enthalpies (of metal halides, carbonyls and RuO₄), all four methods put the way from the gaseous precursor to the film too far uphill, by a mean 1.6 to 1.9 eV a molecule (47% to 57% of the mean size). Their spread doesn't show this error, and how it's shared among the steps is unknown."], "members": [{"member": "C49-TiSi₂(021)", "note": "TiBr4* is taken as it lands from the gas, with no full bond from its Ti to the slab. A form with one may be much lower, and may be the one in which it lands on another face. TiBr3* moves an atom of the slab by 1.33 Å, so it doesn't simply lie on the face as that was cut.", "rev-vdW-DF2": -1.34, "r²SCAN+rVV10": -1.47, "optB88-vdW": -1.14, "RPBE": -0.56}, {"member": "C54-TiSi₂(111)", "note": "Si* moves an atom of the slab by 0.77 Å, so it doesn't simply lie on the face as that was cut.", "rev-vdW-DF2": -0.18, "r²SCAN+rVV10": -0.07, "optB88-vdW": -0.03, "RPBE": -0.18}, {"member": "C54-TiSi₂(131)", "rev-vdW-DF2": 0.54, "r²SCAN+rVV10": 0.68, "optB88-vdW": 0.42, "RPBE": 0.21}, {"member": "TiSi(210)", "rev-vdW-DF2": 0.0, "r²SCAN+rVV10": 0.0, "optB88-vdW": -0.05, "RPBE": -0.23}], "agreement": {"margin": 0.05, "all methods but RPBE": {"on_each_member's_sign": {"agree": 2, "disagree": 0, "too_close_to_tell": 2}, "on_each_pair's_order": {"agree": 5, "disagree": 0, "too_close_to_tell": 1}}, "all methods": {"on_each_member's_sign": {"agree": 2, "disagree": 0, "too_close_to_tell": 2}, "on_each_pair's_order": {"agree": 5, "disagree": 0, "too_close_to_tell": 1}}, "r²SCAN+rVV10 against rev-vdW-DF2": {"on_each_member's_sign": {"agree": 3, "disagree": 0, "too_close_to_tell": 1}, "on_each_pair's_order": {"agree": 6, "disagree": 0}, "mean_difference": 0.03, "mean_absolute_difference_as_percent_of_the_mean_size": 18.4, "mean_absolute_difference_in_changes_between_members_as_percent_of_their_mean_size": 15.8}, "optB88-vdW against rev-vdW-DF2": {"on_each_member's_sign": {"agree": 2, "disagree": 0, "too_close_to_tell": 2}, "on_each_pair's_order": {"agree": 5, "disagree": 0, "too_close_to_tell": 1}, "mean_difference": 0.045, "mean_absolute_difference_as_percent_of_the_mean_size": 25.2, "mean_absolute_difference_in_changes_between_members_as_percent_of_their_mean_size": 19.9}, "RPBE against rev-vdW-DF2": {"on_each_member's_sign": {"agree": 3, "disagree": 0, "too_close_to_tell": 1}, "on_each_pair's_order": {"agree": 5, "disagree": 0, "too_close_to_tell": 1}, "mean_difference": 0.055, "mean_absolute_difference_as_percent_of_the_mean_size": 65.0, "mean_absolute_difference_in_changes_between_members_as_percent_of_their_mean_size": 61.2}}}, {"quantity": "the barrier, as the rise from the reactants to the highest of them, the top and the products, in eV", "methods_and_checks": ["Plane-wave PAW DFT. rev-vdW-DF2 made the structures and vibrations, from starts that learned potentials proposed, and r²SCAN+rVV10, optB88-vdW and RPBE are single points on those structures. optB88-vdW is close kin to rev-vdW-DF2, so their agreement shows little, and RPBE has no dispersion, so it binds large fragments too weakly. A star marks what is adsorbed. Each fragment is alone in its cell on a clean face, where a film that grows is crowded and rough. Energies are electronic, with no zero-point energy unless they say so. Against 15 barriers of small molecules on Ru, Rh, Ir and NiAl, derived from measurements (three are those of functionals that match molecular beams, one of them RPBE), the mean absolute error was 0.41 eV (46% of the mean size) in rev-vdW-DF2, 0.50 (55%) in r²SCAN+rVV10, 0.35 (39%) in optB88-vdW and 0.16 (18%) in RPBE. On average rev-vdW-DF2 put the 7 from the gas 0.56 eV (77%) too low, the 5 splittings on the surface 0.29 eV (31%) too low and the 3 recombinations 0.28 eV (22%) too high. In rev-vdW-DF2, 29 differences between them of over 0.2 eV (0.87 on average) were 58% off, and 86% had the right sign. So rev-vdW-DF2 missed our pass mark (0.2 eV and 25%, with differences under 50% off and 85% right in sign). RPBE met it. Trends between faces are barely tested. No measured case had a halogen, a precursor or a large ligand, or was on Mo or a silicide. In all 26 whole reactions that were checked against tabulated enthalpies (of metal halides, carbonyls and RuO₄), all four methods put the way from the gaseous precursor to the film too far uphill, by a mean 1.6 to 1.9 eV a molecule (47% to 57% of the mean size). Their spread doesn't show this error, and how it's shared among the steps is unknown."], "members": [{"member": "C49-TiSi₂(021)", "note": "On the lowest proposed path DFT couldn't converge this step's saddle, so the barrier is only an estimate, which may be too high or too low. TiBr4* is taken as it lands from the gas, with no full bond from its Ti to the slab. A form with one may be much lower, and may be the one in which it lands on another face. TiBr3* moves an atom of the slab by 1.33 Å, so it doesn't simply lie on the face as that was cut. ", "rev-vdW-DF2": 0.16, "r²SCAN+rVV10": 0.2, "optB88-vdW": 0.27, "RPBE": 0.27}, {"member": "C54-TiSi₂(111)", "note": "Si* moves an atom of the slab by 0.77 Å, so it doesn't simply lie on the face as that was cut. ", "r²SCAN+rVV10": 0.43, "optB88-vdW": 0.41, "RPBE": 0.23}, {"member": "C54-TiSi₂(131)", "rev-vdW-DF2": 1.06, "r²SCAN+rVV10": 1.11, "optB88-vdW": 1.05, "RPBE": 1.08}, {"member": "TiSi(210)", "rev-vdW-DF2": 0.58, "r²SCAN+rVV10": 0.52, "optB88-vdW": 0.55, "RPBE": 0.41}]}]}